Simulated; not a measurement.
{"series": "RuH2(PF3)3*, on the clean faces of conductors", "what_changes": "the face", "about": "These values are gathered from the members' own records, and the series may have further members that aren't given here. A pair of members is compared in the methods that have both. The methods disagree on it if two put it in opposite orders, each by more than any stated margin, and it's otherwise too close to tell if one is within that margin. Signs are counted likewise. A percentage is null where the mean size is within the margin. Agreement between methods doesn't show that they're right.", "quantities": [{"quantity": "the energy of Ru(solid) + 9 HF(g) + 3 PH3(g) → RuH2(PF3)3* + 8 H2(g), in eV", "methods_and_checks": ["Plane-wave PAW DFT. rev-vdW-DF2 made the structures and vibrations, from starts that learned potentials proposed, and r²SCAN+rVV10, optB88-vdW and RPBE are single points on those structures. optB88-vdW is close kin to rev-vdW-DF2, so their agreement shows little, and RPBE has no dispersion, so it binds large fragments too weakly. A star marks what is adsorbed. Each fragment is alone in its cell on a clean face, where a film that grows is crowded and rough. Energies are electronic, with no zero-point energy unless they say so. Against 9 binding energies of H, O and small molecules on Ru, Rh and Ir, derived from measurements, the mean absolute error was 0.33 eV (29% of the mean size) in rev-vdW-DF2, 0.49 (43%) in r²SCAN+rVV10, 0.33 (29%) in optB88-vdW and 0.29 (25%) in RPBE. In rev-vdW-DF2, all of them were too strong. RPBE's error is mostly that of NH₃ and two alkanes, which it binds too weakly or not at all. In rev-vdW-DF2, 7 differences between them of over 0.2 eV (0.61 on average) were 25% off, and 100% had the right sign. So rev-vdW-DF2 missed our pass mark (0.2 eV and 25%, with differences under 50% off and 85% right in sign). Trends between faces are barely tested. No measured case had a halogen, a precursor or a large ligand, or was on Mo or a compound. In all 26 whole reactions that were checked against tabulated enthalpies (of metal halides, carbonyls and RuO₄), all four methods put the way from the gaseous precursor to the film too far uphill, by a mean 1.6 to 1.9 eV a molecule (47% to 57% of the mean size). Their spread doesn't show this error, and how it's shared among the steps is unknown."], "members": [{"member": "CsCl-type RuSi(110)", "rev-vdW-DF2": -7.79, "r²SCAN+rVV10": -8.86, "optB88-vdW": -8.27, "RPBE": -5.01}, {"member": "Ru(0001)", "note": "In DFT 1 of its 4 starts didn't stay whole, and the lowest of those became RuH(PF2)(PF3)2* + F* + H*, so this minimum may be a high and short-lived one, whose energy is no guide to how strongly the face binds it.", "rev-vdW-DF2": -8.42, "r²SCAN+rVV10": -9.72, "optB88-vdW": -8.81, "RPBE": -5.47}, {"member": "RuAl(100)", "rev-vdW-DF2": -7.49, "r²SCAN+rVV10": -8.2, "optB88-vdW": -8.08, "RPBE": -5.12}, {"member": "RuAl(110)", "note": "In DFT 1 of its 5 starts didn't stay whole, and the lowest of those became RuH(PF3)3* + H*, so this minimum may be a high and short-lived one, whose energy is no guide to how strongly the face binds it.", "rev-vdW-DF2": -8.24, "r²SCAN+rVV10": -9.47, "optB88-vdW": -8.65, "RPBE": -5.36}], "agreement": {"margin": 0.05, "all methods but RPBE": {"on_each_member's_sign": {"agree": 4, "disagree": 0}, "on_each_pair's_order": {"agree": 6, "disagree": 0}}, "all methods": {"on_each_member's_sign": {"agree": 4, "disagree": 0}, "on_each_pair's_order": {"agree": 5, "disagree": 1}}, "r²SCAN+rVV10 against rev-vdW-DF2": {"on_each_member's_sign": {"agree": 4, "disagree": 0}, "on_each_pair's_order": {"agree": 6, "disagree": 0}, "mean_difference": -1.08, "mean_absolute_difference_as_percent_of_the_mean_size": 13.5, "mean_absolute_difference_in_changes_between_members_as_percent_of_their_mean_size": 59.6}, "optB88-vdW against rev-vdW-DF2": {"on_each_member's_sign": {"agree": 4, "disagree": 0}, "on_each_pair's_order": {"agree": 6, "disagree": 0}, "mean_difference": -0.468, "mean_absolute_difference_as_percent_of_the_mean_size": 5.9, "mean_absolute_difference_in_changes_between_members_as_percent_of_their_mean_size": 20.7}, "RPBE against rev-vdW-DF2": {"on_each_member's_sign": {"agree": 4, "disagree": 0}, "on_each_pair's_order": {"agree": 5, "disagree": 1}, "mean_difference": 2.75, "mean_absolute_difference_as_percent_of_the_mean_size": 34.4, "mean_absolute_difference_in_changes_between_members_as_percent_of_their_mean_size": 56.8}}}]}